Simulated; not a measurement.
{"material": "amorphous In₈₅Si₁₅ oxide", "family": "amorphous oxide semiconductors", "design": {"base": "In", "second": "Si", "second_percent": 15, "third": null, "third_percent": 0, "fourth": null, "fourth_percent": 0}, "nominal_atomic_percent": {"In": 33.01, "O": 61.17, "Si": 5.83}, "method": "One cell of this glass, which learned potentials quenched from the melt and DFT then relaxed. One cell's values scatter about the glass's. Springs kept the hot anions from pairing. So fast a quench leaves more disorder than a real glass has, and the composition may really crystallise or unmix. VASP then calculated the cells in r²SCAN+rVV10 at one k-point, without spin. A cell counts as relaxed if no force is over 0.15 eV/Å. A learned potential proposes how the ions follow a strain or a field, and directions in which it slides are pinned. That can leave one cell's modulus a fifth too high. The moduli are Voigt's averages, an upper bound. Neighbours are counted within 1.32 times the cation's usual distance to its three nearest anions, and their means are over the cations. The mean bond length averages each kind of bond's median. The formation energy is from the elements' crystals and molecules, whose runs had their own cutoff and k-meshes, with no correction. The electrons' responses are plain r²SCAN's. ε∞ is from our DFT code, by perturbation theory on a 3×3×3 mesh, with the cells as VASP had relaxed them. The ions' part of κ is VASP's, with Born charges from a finite field at one k-point. The spectrum is VASP's, of independent electrons on a 3×3×3 mesh, with the empty bands raised by HSE06's shift. Tauc's line is fitted where α is 30,000 to 200,000 per cm, and no gap is given where it ends well below the cells' lowest transitions. The index is at 633 nm, from our DFT code's ε∞, with that spectrum's dispersion.", "check_against_measurements": {"summary": "Against measurements on dense films and bulk glasses of oxides and oxynitrides, this method's mean error, and its root-mean-square error in a change, were: density 1% low and 5% (45 cases); Young's modulus 18% low and 21% (29 cases); index 1% high and 3% (34 cases); dielectric constant κ 3% low and 37% (76 cases); Tauc gap 13% low and 23% (31 cases, and 1 with no value). Over amorphous materials of all sorts, they were 1% high and 2% for 50 bond lengths, and 1% high and 13% for 53 coordination numbers. No formation energy or thermal conductivity was compared. Those cases had ε∞ from VASP's finite field at one k-point, so the index and κ with our DFT code's ε∞ haven't been compared with measurements.", "properties": {"density": {"bar": "met", "least_change_taken_as_resolved": "12%"}, "Young's modulus": {"bar": "missed, with an error in a change of 21% (23% among films), against a bar of 11% and 64% for predicting no change", "least_change_taken_as_resolved": "26%"}, "refractive index": {"bar": "missed, with an error in a change of 4.1% among films, against a bar of 3.5% and 19% for predicting no change", "least_change_taken_as_resolved": "7%"}, "dielectric constant κ": {"bar": "missed, with an error in a change of 37% (45% among films), against a bar of 15% and 90% for predicting no change", "least_change_taken_as_resolved": "57%"}, "mean bond length": {"bar": "missed, with an error in a change of 2.7% among films, against a bar of 2% and 22% for predicting no change", "least_change_taken_as_resolved": "4%"}, "mean coordination number": {"bar": "missed, with an error in a change of 13% (15% among films), against a bar of 10% and 69% for predicting no change", "least_change_taken_as_resolved": "17%"}}}, "atoms_in_the_cell": {"In": 34, "O": 63, "Si": 6}, "density_g_per_cm3": 6.307, "youngs_modulus_gpa": 107.906, "mean_coordination": 5.5, "mean_bond_length_angstrom": 2.108, "formation_energy_ev_per_atom": -2.009, "static_dielectric_constant": 13.432, "refractive_index": 2.061, "bulk_modulus_gpa": 113.035, "shear_modulus_gpa": 40.237, "electronic_dielectric_constant": 4.057, "hse06_gap_between_levels_at_gamma_ev": 2.703, "failures": [], "structure_from_the_learned_potential": {"cubic_cell_side_angstrom": 11.044, "positions_angstrom": {"In": [[5.604, 4.879, 10.512], [1.39, 2.217, 7.306], [0.62, 3.668, 10.14], [9.487, 0.895, 7.978], [6.456, 10.366, 8.221], [5.755, 8.437, 4.911], [0.79, 0.393, 1.185], [9.065, 8.254, 6.724], [10.462, 8.175, 1.001], [8.518, 1.295, 2.267], [3.899, 10.877, 6.233], [3.248, 3.083, 1.67], [6.279, 3.811, 3.067], [4.712, 8.863, 10.777], [4.834, 6.548, 2.28], [3.195, 6.301, 5.316], [3.812, 3.226, 4.951], [4.549, 7.595, 8.011], [6.328, 1.417, 10.738], [3.678, 4.359, 8.044], [6.6, 5.476, 6.404], [10.338, 9.928, 3.672], [0.2, 3.962, 2.402], [7.625, 9.278, 2.058], [1.593, 6.987, 9.119], [9.712, 5.091, 7.825], [7.593, 7.191, 10.057], [3.341, 1.094, 9.762], [8.964, 3.208, 4.913], [6.645, 2.585, 7.704], [4.9, 0.382, 2.459], [2.732, 9.019, 2.755], [7.197, 0.415, 5.269], [8.331, 6.467, 3.607]], "O": [[2.788, 6.361, 7.473], [7.462, 4.746, 4.619], [7.609, 7.404, 5.478], [5.098, 9.288, 6.833], [7.852, 5.01, 2.024], [9.381, 8.166, 2.887], [6.811, 0.148, 1.419], [10.202, 10.639, 9.394], [4.499, 5.06, 3.971], [1.391, 5.85, 4.646], [7.66, 2.746, 0.808], [1.876, 2.758, 3.42], [5.405, 10.508, 4.361], [5.691, 6.955, 0.293], [3.252, 8.294, 9.462], [0.395, 6.406, 1.167], [9.842, 2.665, 3.116], [8.407, 1.819, 6.379], [5.759, 0.869, 6.79], [2.369, 5.562, 10.55], [5.454, 2.977, 9.495], [10.142, 5.344, 3.769], [10.012, 4.065, 0.567], [8.493, 8.425, 0.36], [0.263, 0.503, 6.744], [2.168, 9.776, 5.583], [6.543, 7.668, 3.001], [10.644, 4.049, 5.948], [8.298, 10.528, 3.735], [2.977, 7.244, 1.47], [9.876, 10.921, 1.572], [0.207, 5.419, 9.06], [6.205, 8.495, 9.195], [4.469, 9.528, 1.656], [2.891, 0.766, 7.807], [0.815, 9.364, 2.149], [5.218, 3.739, 6.535], [10.691, 2.657, 8.509], [7.557, 1.091, 9.023], [8.15, 10.151, 6.961], [2.873, 1.301, 5.15], [3.867, 7.828, 3.976], [2.632, 0.291, 2.672], [0.43, 8.447, 10.211], [5.074, 6.775, 6.112], [7.767, 5.035, 10.449], [1.63, 10.831, 10.342], [8.693, 6.985, 8.332], [2.101, 4.789, 1.973], [7.302, 2.099, 3.843], [7.878, 4.288, 7.471], [1.242, 2.433, 0.782], [5.257, 5.659, 8.636], [10.643, 9.26, 5.676], [5.098, 10.866, 9.839], [1.024, 9.343, 7.955], [0.414, 0.595, 3.956], [2.462, 3.037, 9.195], [4.972, 4.479, 1.394], [4.675, 2.377, 3.195], [2.464, 3.772, 6.428], [4.244, 1.571, 0.612], [10.298, 6.522, 6.232]], "Si": [[0.563, 9.895, 9.452], [1.953, 6.074, 0.989], [1.878, 1.184, 3.869], [8.405, 4.233, 0.691], [0.835, 10.03, 6.453], [10.983, 5.496, 5.18]]}}, "structure_relaxed_by_dft": {"cubic_cell_side_angstrom": 11.018, "positions_angstrom": {"In": [[5.559, 4.891, 10.498], [1.374, 2.236, 7.25], [0.598, 3.619, 10.118], [9.457, 0.882, 7.96], [6.439, 10.345, 8.21], [5.745, 8.422, 4.903], [0.789, 0.378, 1.168], [9.057, 8.226, 6.733], [10.445, 8.136, 0.986], [8.492, 1.285, 2.272], [3.892, 10.865, 6.214], [3.241, 3.079, 1.673], [6.265, 3.802, 3.057], [4.69, 8.857, 10.761], [4.815, 6.543, 2.285], [3.196, 6.262, 5.312], [3.834, 3.207, 4.961], [4.54, 7.584, 7.99], [6.291, 1.422, 10.719], [3.688, 4.351, 8.046], [6.608, 5.483, 6.415], [10.302, 9.881, 3.658], [0.19, 3.958, 2.394], [7.595, 9.244, 2.032], [1.608, 6.963, 9.109], [9.717, 5.048, 7.838], [7.562, 7.168, 10.031], [3.328, 1.107, 9.726], [8.942, 3.212, 4.922], [6.639, 2.584, 7.694], [4.887, 0.381, 2.457], [2.716, 9.005, 2.791], [7.183, 0.409, 5.259], [8.308, 6.454, 3.609]], "O": [[2.787, 6.341, 7.464], [7.439, 4.739, 4.612], [7.602, 7.399, 5.476], [5.084, 9.273, 6.82], [7.828, 5.021, 2.009], [9.367, 8.122, 2.863], [6.789, 0.145, 1.41], [10.216, 10.641, 9.387], [4.489, 5.04, 3.963], [1.383, 5.903, 4.611], [7.599, 2.746, 0.83], [1.843, 2.761, 3.407], [5.368, 10.493, 4.365], [5.675, 6.953, 0.305], [3.241, 8.296, 9.439], [0.406, 6.361, 1.061], [9.798, 2.668, 3.111], [8.397, 1.799, 6.359], [5.742, 0.877, 6.781], [2.492, 5.557, 10.512], [5.406, 2.987, 9.461], [10.117, 5.323, 3.767], [9.972, 4.02, 0.559], [8.478, 8.413, 0.336], [0.255, 0.506, 6.724], [2.165, 9.753, 5.539], [6.528, 7.652, 2.999], [10.676, 4.014, 5.928], [8.26, 10.482, 3.725], [2.96, 7.249, 1.478], [9.845, 10.896, 1.555], [0.225, 5.401, 9.087], [6.19, 8.484, 9.177], [4.456, 9.505, 1.669], [2.855, 0.758, 7.778], [0.814, 9.336, 2.135], [5.224, 3.737, 6.531], [10.632, 2.67, 8.475], [7.544, 1.099, 9.022], [8.146, 10.125, 6.966], [2.828, 1.317, 5.161], [3.86, 7.804, 3.982], [2.614, 0.292, 2.681], [0.438, 8.426, 10.177], [5.072, 6.76, 6.095], [7.734, 5.01, 10.407], [1.662, 10.795, 10.322], [8.658, 6.934, 8.311], [2.096, 4.78, 1.957], [7.267, 2.086, 3.838], [7.9, 4.252, 7.417], [1.246, 2.413, 0.765], [5.294, 5.664, 8.602], [10.613, 9.225, 5.659], [5.075, 10.851, 9.813], [1.023, 9.315, 7.919], [0.384, 0.583, 3.961], [2.436, 3.032, 9.157], [4.955, 4.474, 1.401], [4.655, 2.366, 3.196], [2.476, 3.8, 6.403], [4.231, 1.57, 0.614], [10.278, 6.481, 6.243]], "Si": [[0.593, 9.873, 9.423], [1.981, 6.058, 0.957], [1.844, 1.19, 3.866], [8.366, 4.22, 0.684], [0.831, 10.009, 6.42], [10.976, 5.478, 5.172]]}}, "run_times": ["melt and quench on the learned potential PET-MAD-S 1.6, 6 runs (103 atoms): 5,800 to 7,606 s each on 4 vCPUs (Intel Xeon).", "r²SCAN response to a field in our DFT code, 4 runs (103 atoms): 27 to 33 s each on one H100."]}